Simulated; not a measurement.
{"formula": "NiFe3Sn2(PO4)6", "space_group": "R3", "property": "orbital make-up of the electronic states", "method": {"name": "r²SCAN+U (U = 2.4 eV on Ni and 2.5 eV on Fe), with Löwdin's projections of the states", "program": "our DFT code", "known_error": "In our tests on eleven compounds of Cr to Ni, VASP's U, which acts on other orbitals than our DFT code's, gave the d states 1 to 9 points more of the valence edge, in one made the lowest empty state another band's, and moved the d states' centre up by up to 0.4 eV and the anion's p down by up to 0.6 in the five where those were compared, while another choice of orbitals often changes a share by 10 to 60% of itself."}, "notes": ["Our DFT code projects the states on free atoms' orbitals, made orthogonal by Löwdin's method, and our own script averages over energy, so counts and shares are approximate.", "A shell's centre is the mean energy of the middle 80% of its filled states, over all its element's atoms, and its marks are the means around their 10% and 90% points. Its count includes its share of the bonds, so a formally empty shell has one too.", "Energies are from the valence-band top, and states are counted down to −12 eV, or −17 for Sn 5s. A shell may have gaps between its marks, so its centre is a mean and needn't be a level. Weight in a distant band can pull a mark far out, and the centre too.", "The U lowers the filled states of the shell that it acts on and raises the empty ones, so these figures depend on its size.", "The shares of the highest filled and the lowest empty state are means over any states that are degenerate with them. Those within 0.3 eV can differ, since a flatter band nearby can outweigh that state.", "The rest of the states lies in shells that aren't named, such as most elements' outer s, or in no orbital, as between the atoms. Most metals' empty p shells aren't projected on, so their neighbours' counts and shares take in part of that weight.", "These states are calculated without spin–orbit coupling, which would split Sn 5p.", "The remaining notes are on the crystal's structure and ground state.", "In our tests on oxides, the gap in r²SCAN with a U missed measured ones by 0.5 eV on average, and was about as often too wide as too narrow.", "r²SCAN+U can choose the wrong magnetic order, or give one to a crystal that really has none."], "caution": "Some of these results are doubtful; see the notes after them.", "structure": {"cell": {"a": 8.666, "c": 20.202}, "sites": [["Ni", "3a", 0, 0, -0.0004], ["Fe", "3a", 0, 0, 0.2016], ["Fe", "3a", 0, 0, 0.5067], ["Fe", "3a", 0, 0, 0.7009], ["Sn", "3a", 0, 0, 0.3541], ["Sn", "3a", 0, 0, 0.8517], ["P", "9b", 0.0002, 0.3029, 0.605], ["P", "9b", 0.0346, 0.6643, 0.7687], ["O", "9b", 0.0189, 0.8111, 0.1636], ["O", "9b", 0.0075, 0.2204, 0.6688], ["O", "9b", 0.0005, 0.1688, 0.2793], ["O", "9b", 0.0087, 0.828, 0.7824], ["O", "9b", 0.1262, 0.669, 0.7059], ["O", "9b", 0.1413, 0.4594, 0.2115], ["O", "9b", 0.1662, 0.6706, 0.0948], ["O", "9b", 0.1628, 0.4921, 0.5904]], "relaxed_in": "r²SCAN+U (U = 2.4 eV on Ni and 2.5 eV on Fe)", "starting_structure": "a calculated one from the Materials Project"}, "values": {"filled_shells": {"Ni 3d": {"electrons_per_atom": 8.2, "centre_eV": -3.88, "lower_mark_eV": -6.8, "upper_mark_eV": -2.2}, "Fe 3d": {"electrons_per_atom": 5.8, "centre_eV": -6.24, "lower_mark_eV": -9.4, "upper_mark_eV": -1.8}, "Sn 5s": {"electrons_per_atom": 0.7, "centre_eV": -10.24, "lower_mark_eV": -12.3, "upper_mark_eV": -5.7}, "Sn 5p": {"electrons_per_atom": 0.9, "centre_eV": -7.95, "lower_mark_eV": -11.1, "upper_mark_eV": -4.7}, "P 3p": {"electrons_per_atom": 1.0, "centre_eV": -7.23, "lower_mark_eV": -9.4, "upper_mark_eV": -4.3}, "O 2p": {"electrons_per_atom": 5.0, "centre_eV": -5.08, "lower_mark_eV": -8.9, "upper_mark_eV": -2.5}}, "shares_within_0.3_eV_of_the_valence_band_top_percent": {"Fe 3d": 91, "O 2p": 5, "the rest": 4}, "shares_within_0.3_eV_of_the_conduction_band_bottom_percent": {"Fe 3d": 87, "O 2p": 9, "Sn 5s": 1, "P 3p": 1, "the rest": 2}, "shares_of_the_highest_filled_state_percent": {"Fe 3d": 91, "O 2p": 5, "the rest": 4}, "shares_of_the_lowest_empty_state_percent": {"Fe 3d": 85, "O 2p": 9, "Sn 5s": 3, "the rest": 3}, "other_spins_edge_below_the_valence_band_top_eV": 1.64, "other_spins_edge_above_the_conduction_band_bottom_eV": 0.18, "top_and_bottom_have_opposite_spins": false}, "ground_state": {"method": "r²SCAN+U", "program": "our DFT code", "energy_above_hull_meV_per_atom": 86, "magnetic_order": "ferrimagnetic"}, "notes_on_the_results": {"notes": ["What a shell has below the lowest energy that is counted, as in the 2s bands of N, O and F, is left out, so its count can be short. That limit may run through a band here, so the marks and centres of Sn 5p may depend on it.", "The remaining notes are on the crystal's structure and ground state.", "The electrons with a U may settle in several states, and this is the lowest that a search found in this cell."]}, "run_times": {"this_property": ["Our DFT code, r²SCAN+U single point with density of states (36 atoms, 4×4×4 k-mesh, 8×8×8 k-mesh for the density of states, spin-polarised): 2.8 min on 16 vCPUs (AMD EPYC)."]}}